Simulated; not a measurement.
{"formula": "TaTcIrAl", "space_group": "F-43m", "property": "band gap", "method": {"name": "HSE06, without phonons or spin–orbit coupling, but for the values that name the coupling", "program": "dft", "known_error": "In our tests on nine compounds of Pd, Pt or Ir without moments, none an oxide, fluoride or chloride, HSE06 missed the measured gap by 0.3 eV on average, either way."}, "notes": ["In our tests on eight semiconductors of Ru or Ir, HSE06's gaps were 0.3 eV wider than measured on average, and r²SCAN's were the nearer in six.", "The change that spin–orbit coupling makes to the gap is from HSE06 made self-consistent with it."], "caution": "The crystal's structure or ground state is in some doubt; see the notes after the results.", "values": {"band_gap_eV": 0.31, "gap_type": "indirect", "valence_top_at": "Γ", "conduction_bottom_at": "X", "least_direct_gap_eV": 1.03, "least_direct_gap_at": "X", "band_gap_with_spin_orbit_eV": 0.31, "least_direct_gap_with_spin_orbit_eV": 0.95}, "structure": {"cell": {"a": 6.197}, "sites": [["Ta", "4a", 0, 0, 0], ["Tc", "4c", 0.25, 0.25, 0.25], ["Ir", "4d", 0.75, 0.75, 0.75], ["Al", "4b", 0.5, 0.5, 0.5]], "relaxed_in": "r²SCAN", "starting_structure": "a calculated one from the Open Quantum Materials Database"}, "ground_state": {"method": "r²SCAN", "program": "dft", "energy_above_hull_meV_per_atom": 0, "band_gap_eV": 0.0, "band_gap_with_spin_orbit_eV": 0.0, "magnetic_order": "none"}, "notes_on_the_results": {"notes": ["The remaining notes are on the crystal's structure and ground state.", "The ground state's bands, in r²SCAN, touch or overlap only slightly, and that functional can close a real gap."]}, "run_times": {"this_property": ["HSE06 single point (4 atoms, 6×6×6 k-mesh): 13 s on 16 vCPUs (Intel Xeon).", "HSE06+SOC single point (4 atoms, 6×6×6 k-mesh): 46 s on 16 vCPUs (Intel Xeon).", "HSE06+SOC single point with band energies (4 atoms, 6×6×6 k-mesh, bands at 3 k-points): 77 s on 16 vCPUs (Intel Xeon).", "Together these used 36 vCPU-minutes."]}}